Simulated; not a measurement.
{"formula": "Au2In2Ga", "space_group": "P2_1/m", "property": "optical response and colour of a metal", "method": {"name": "r²SCAN", "program": "dft", "known_error": "In our tests on 21 metals, its reflectance near 633 nm missed the measured one by 4 percentage points in the median, but by 19 to 28 in copper, TiN and AuAl₂, and in an earlier test by 38 in VN."}, "notes": ["The spectrum is that of independent particles, without local fields or spin–orbit coupling. The free electrons' damping isn't calculated, but taken as 0.1 eV. The transitions between bands are smeared by 0.1 eV, and their lifetimes, which would smooth peaks and dips, are left out.", "A reflectance is a flat surface's at normal incidence, and the colour is that of its mirror reflection in daylight. They and ε are means over polarisations. The film is free-standing and has that mean ε, and the sunlight is AM1.5G. The sphere is far smaller than the wavelength, and a value for a range is a mean over photon energy. The dip is the lowest clear local minimum from 390 to 750 nm, and its place is only rough.", "r²SCAN puts the filled d bands of Au too high, so any transitions from them begin too low, in a true metal by some tenths of an eV.", "The lowest plasmon is taken as the first energy at which ε₁ rises through zero with an ε₂ under 2, or under 5 if that zero is sharp. The strongest peak of energy loss can lie far higher. Over 8 eV ε₁ often grazes zero, so the plasmon can be many eV wide, and another zero could have counted. Its energy hasn't been tested against measurement."], "structure": {"cell": {"a": 4.504, "b": 4.678, "c": 11.082, "beta": 101.72}, "sites": [["Au", "2e", 0.0362, 0.25, 0.0729], ["Au", "2e", 0.3268, 0.25, 0.6533], ["In", "2e", 0.7473, 0.25, 0.4931], ["In", "2e", 0.9006, 0.25, 0.8017], ["Ga", "2e", 0.6006, 0.25, 0.2031]], "relaxed_in": "r²SCAN", "starting_structure": "a calculated one from the Alexandria database"}, "values": {"unscreened_plasma_energy_of_free_electrons_eV": 6.51, "least_unscreened_plasma_energy_over_polarisations_eV": 5.28, "polarisation_of_plasmon_and_onset": "in the direction in which the crystal conducts best", "lowest_plasmon_eV": 10.15, "interband_onset_eV": null, "reflectance_percent": {"450 nm": 75, "550 nm": 71, "633 nm": 70, "650 nm": 71}, "permittivity_at_633_nm": {"ε1": -14, "ε2": 20}, "dip_in_reflectance": {"wavelength_nm": 600, "reflectance_percent": 69}, "interband_ε2": {"0.5 eV": 127, "0.75 eV": 58, "1 eV": 31, "1.25 eV": 24, "1.5 eV": 22, "2 eV": 19, "3 eV": 7.1, "5 eV": 3.7}, "plasmonic_quality_−ε1/ε2_at_633_nm": 0.7, "colour_CIELAB": {"L*": 87, "a*": -1, "b*": -3, "C*": 3}, "sunlight_absorbed_by_an_opaque_piece_percent": 24, "daylight_through_a_10_nm_film_percent": 19, "width_of_hyperbolic_range_eV": 0.0, "absorption_of_a_small_sphere_in_water_um2_per_um3": {"400 to 700 nm": 12, "700 to 1350 nm": 3.3}, "mean_interband_ε2_from_800_to_2500_nm": 45}, "ground_state": {"method": "r²SCAN", "program": "dft", "energy_above_hull_meV_per_atom": 79, "magnetic_order": "none"}, "notes_on_the_results": {"notes": ["The free electrons' plasma energy is 6.51 eV (7.5 along b, 6.6 along a and 5.3 perpendicular to the ab plane). The plasmon is given for light polarised in the direction in which the crystal conducts best. With the transitions between bands, the lowest plasmon lies at 10.15 eV, where that polarisation's ε₁ rises through zero and ε₂, with the free electrons' part, is 1.2.", "Up to 8 eV, the mean ε₂ of the transitions between bands has a local peak of 5.3 at 4.1 eV. For light polarised in the direction in which the crystal conducts best, the ε₂ of the transitions between bands is already over 1 at 0.3 eV, the lowest energy that is looked at, so no onset is given. A clear window, in which it stays under 1 just above the plasmon, is looked for only where the plasmon lies under 5 eV.", "At 633 nm, by axis, ε is −18 + 15i along b, −14 + 24i along a and −9.3 + 21i perpendicular to the ab plane. Depending on the polarisation, the reflectance runs from 64 to 77%, a contrast of 13 points.", "The absorption of a small sphere of it in water has no strong, clear peak between 0.5 and 5 eV, but rises to 140 μm² per μm³ by 5 eV. The sphere's plasmon needs ε₁ near −3.5 and a small ε₂.", "The remaining notes are on the crystal's structure and ground state.", "The crystal's structure is within 0.1 Å of space group Cmcm."]}, "run_times": {"this_property": ["r²SCAN single point with independent-particle optics (10 atoms, 280 k-points, 70-point k-mesh for the optics, 145 bands, k·p interpolation between the k-points): 43 s on 16 vCPUs (AMD EPYC)."]}}